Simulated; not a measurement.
{"step": "Ge–H + H in a bond of the channel → bare Ge + H₂, in a cell of charge +1", "site": "a dangling bond on Ge, backed by two Si and one Ge", "place": "0.5 Å into the Si₀.₅Ge₀.₅ from interface 2, relaxed Si₀.₅Ge₀.₅(001) under SiO₂", "stack": "SiO₂ on relaxed Si₀.₅Ge₀.₅(001)", "series": ["H that takes the H off one passivated site (at H112, a dangling bond on Ge, backed by two Si and one Ge) in a stack of SiO₂ on relaxed Si₀.₅Ge₀.₅(001), by that H", "the step X–H + H in a bond of the channel → bare X + H₂, in a cell of charge +1 (X is the site's own atom), at the dangling bonds in a stack of SiO₂ on relaxed Si₀.₅Ge₀.₅(001)", "X–H + H in a bond of the channel → bare X + H₂, in a cell of charge +1 (X is the site's own atom), at the dangling bond that H112 leaves in a stack of SiO₂ on relaxed Si₀.₇₅Ge₀.₂₅(001), and in stacks of the same bonding, by the channel's share of Ge"], "model": "The clean cell has 212 atoms and is 11.1 × 11.1 Å in the plane. It repeats 18 Å of Si₀.₅Ge₀.₅ and 12 Å of amorphous SiO₂, with no vacuum. In the plane the Si₀.₅Ge₀.₅ has r²SCAN's lattice constant (a = 5.550 Å). The alloy is ordered, but its atoms that bond to the film's anions are all Si, and those that bear H are Ge. Its band edges are those of a 16-atom cell, which in r²SCAN lay within 0.06 eV (about 10% of the gap) of the mean of six random 64-atom ones. The film is one small, fully bonded network of about 2.2 g/cm³, which stands in for the glass. The channel's atoms with one, two and three bonds to O number 5, 2 and 1 at interface 1, and 4, 3 and 2 at interface 2. The cell is one of 48 networks that were annealed by switching bonds under a model of springs, with four H atoms on chosen sorts of site. The learned potential PET-MAD relaxed the lowest, and r²SCAN chose among eight for a low energy, a clean gap, a small field in the channel and a usual density. The cell was aged until 47 anneals and pushes with PET-MAD proposed nothing that r²SCAN put 0.01 eV lower. r²SCAN then relaxed its atoms and its period. A real interface has many local structures, and this is only one.", "method": "Plane-wave PAW DFT in our DFT code, with waves that fade out about a cutoff of 510 eV and end at 561, the one k-point (¼, ¼, ¼) and 0.01 eV of Gaussian smearing. A model of springs sketched routes for this step, with its possible partners and the sides from which they meet. A learned potential followed those, and proposed 2 routes. The meta-GGA r²SCAN took a single point at each one's top, and relaxed the ends of each, with all atoms free in a fixed lattice. It ran a climbing-image nudged elastic band of five inner images on 2 of them, and the one with about the lowest top is given, with a preference for the named bonds and for low ends. The screened hybrid HSE06 then relaxed that route's ends and band again. The values in the double range-separated hybrid HISS are single points on HSE06's structures. A charge's periodic images are removed by this study's own solution of Komsa and Pasquarello's model for layered dielectrics. A band edge is the bulk's in the same functional, lined up by the potential in its layer. Every functional's start, top and end were solved with a search for lower electronic states. This is one step at one site of one model, and another mechanism can be lower. The energies have no vibrations, tunnelling or temperature.", "known_errors": "Against 10 measured activation energies of H₂'s reaction with dangling bonds and of the H's loss, with zero-point terms, HSE06 was 0.35 eV off on average (16% of their size). That missed our marks, but beat predicting no change between like cases. The others' mean misses were: HISS 0.36 eV (17%), r²SCAN 0.39 eV (18%). At the Si and Ge of a channel, its barriers counted from H₂ in the gas were on average 0.33 eV too low (21%), and its energies to free an H atom 0.48 eV too high (18%). Some of the measured barriers count from H₂ dissolved in the oxide, which could move that first error by 0.1 eV (6%) either way. Those are all in Si, SiGe, SiC or SiO₂, and no other material's, passivant's or step's energy was checked. This stack's HSE06 barrier for electrons from Si₀.₅Ge₀.₅ into amorphous SiO₂, as a mean over its interfaces, is 0.82 eV (27%) under one laboratory's measurement. In 162 cases drawn at random, a wider search from another seed found a top over 0.1 eV lower in r²SCAN for 11, by up to 1.05 eV (65% of its barrier). In 124 cases, VASP's r²SCAN barrier on the same structures differed by 0.01 eV on average (0.9%). A site alone was relaxed once from the clean stack's structure, with no search for lower forms. ", "notes": ["In r²SCAN another route's start, with the reactants placed otherwise, lies 0.14 eV under this one's, so the barrier from there is that much higher."], "conventions": "The reaction energy is the end's less the start's. Each is this route's own local minimum, with the reactants or the products side by side, and their lowest form can lie well under it. Atoms keep their numbers in the clean stack, but for added ones and the site's own H, which follow those, and z runs across the layers. Each near atom is given in one periodic image, so a bond may cross the cell's edge. An IAO charge is an atom's charge in our DFT code's intrinsic atomic orbitals. This thin cell's gap is wider than the bulk's, so it can hold a carrier on atoms that it would leave in a thick layer.", "bonds_in_HSE06": {"broken": ["Ge5–H213", "Ge5–H214", "Si14–H214"], "formed": ["Ge5–Si14", "H213–H214"]}, "barrier_eV": {"HSE06": 0.92, "HISS": 1.06, "r²SCAN": 0.92}, "reverse_barrier_eV": {"HSE06": 0.82, "HISS": 0.84, "r²SCAN": 0.87}, "reaction_energy_eV": {"HSE06": 0.1, "HISS": 0.22, "r²SCAN": 0.05}, "eV over the neutral dangling bond alone, H₂ in the gas and a hole at the valence edge of Si₀.₅Ge₀.₅": {"start": {"HSE06": 0.2, "HISS": -0.03, "r²SCAN": 0.41}, "top": {"HSE06": 1.12, "HISS": 1.03, "r²SCAN": 1.33}, "end": {"HSE06": 0.3, "HISS": 0.19, "r²SCAN": 0.46}}, "agreement_of_the_functionals": {"spread_of_the_barrier": "0.14 eV, or 15% of HSE06's barrier", "all_give_the_reaction_energy_one_sign": true}, "paths": {"HSE06": {"distance_along_it_angstrom": [0.0, 0.63, 1.37, 1.98, 2.82, 3.47, 4.01], "uncorrected_energy_eV": [0.0, 0.14, 0.91, 0.34, 0.13, 0.1, 0.1], "lengths_angstrom": {"Ge5–Si14": [3.23, 2.94, 2.6, 2.43, 2.41, 2.41, 2.41], "Ge5–H213": [1.52, 1.52, 1.64, 1.97, 2.21, 2.44, 2.65], "Ge5–H214": [1.68, 1.7, 1.67, 1.91, 2.2, 2.44, 2.69], "Si8–H214": [2.84, 2.6, 2.71, 2.93, 3.24, 3.55, 3.48], "Si14–H214": [1.63, 1.61, 2.0, 2.57, 3.16, 3.56, 3.66], "H213–H214": [2.33, 1.99, 1.16, 0.78, 0.76, 0.76, 0.75]}}, "r²SCAN": {"distance_along_it_angstrom": [0.0, 1.28, 2.09, 3.11, 4.06, 4.96, 5.99], "uncorrected_energy_eV": [0.0, 0.9, 0.28, 0.11, 0.08, 0.07, 0.07], "lengths_angstrom": {"Ge5–Si14": [3.24, 2.59, 2.42, 2.41, 2.4, 2.4, 2.4], "Ge5–H213": [1.52, 1.63, 2.05, 2.47, 2.99, 3.04, 2.99], "Ge5–H214": [1.67, 1.68, 2.02, 2.45, 3.0, 2.88, 3.06], "Si8–H214": [2.86, 2.7, 3.0, 3.29, 3.59, 3.87, 3.62], "Si14–H214": [1.64, 2.01, 2.77, 3.38, 3.9, 3.98, 3.98], "H213–H214": [2.34, 1.15, 0.77, 0.75, 0.75, 0.75, 0.75]}}}, "hydrogen's_vibrations_in_r²SCAN": {"moving_atoms_with_all_others_held": ["H213", "H214"], "harmonic_modes_per_cm": {"start": [373, 461, 635, 708, 1792, 2156], "top": ["1189i", 446, 547, 806, 1598, 1792], "end": [71, 127, 188, 196, 312, 4357]}, "zero_point_energy_to_add_eV": {"barrier": {"H": -0.058, "D": -0.041}, "reverse_barrier": {"H": -0.004, "D": -0.003}, "reaction_energy": {"H": -0.054, "D": -0.038}}}, "rates": {"about": "Estimates as (kT/h) exp(−barrier/kT), with any zero-point term above, and with no entropy or tunnelling. They are for atoms that already lie as at that end, so the supply of a reactant isn't in them. A barrier under 0.15 eV has none, nor has a path with no top between its ends, or an end that is held or that lies over a dip. The isotope ratio is from the harmonic partition functions of the modes above. An error of 0.1 eV is a factor of 18 at 125 °C, and of 6 at 400 °C.", "forward at 125 °C": {"log10_per_second": {"HSE06": 2.0, "HISS": 0.2, "r²SCAN": 2.0}, "spread_in_decades": 1.8, "rate_over_that_with_D_for_every_moving_H": 1.9}, "forward at 400 °C": {"log10_per_second": {"HSE06": 6.7, "HISS": 5.6, "r²SCAN": 6.7}, "spread_in_decades": 1.1, "rate_over_that_with_D_for_every_moving_H": 1.6}, "reverse at 125 °C": {"log10_per_second": {"HSE06": 2.6, "HISS": 2.3, "r²SCAN": 2.0}, "spread_in_decades": 0.6, "rate_over_that_with_D_for_every_moving_H": 2.6}, "reverse at 400 °C": {"log10_per_second": {"HSE06": 7.0, "HISS": 6.9, "r²SCAN": 6.7}, "spread_in_decades": 0.3, "rate_over_that_with_D_for_every_moving_H": 2.2}}, "electrons_in_HSE06": {"gap of Si₀.₅Ge₀.₅, eV": 0.93, "start": {"iao_charges": {"H213": 0.0, "H214": -0.11, "Ge5": 0.19, "Si8": 1.08, "Si14": 0.16}, "localised orbitals over the valence edge of Si₀.₅Ge₀.₅": [{"eV": 0.62, "spin": "both", "filling": 0.0, "largest_shares": {"Si14": 0.17, "Ge5": 0.16, "H214": 0.11, "Si8": 0.04}}]}, "top": {"iao_charges": {"H213": 0.06, "H214": 0.13, "Ge5": 0.01, "Si8": 1.06, "Si14": -0.02}, "localised orbitals over the valence edge of Si₀.₅Ge₀.₅": [{"eV": 0.82, "spin": "both", "filling": 0.0, "largest_shares": {"Ge13": 0.09, "Ge5": 0.08, "Si2": 0.06, "H214": 0.06}}]}, "end": {"iao_charges": {"H213": 0.02, "H214": 0.02, "Ge5": 0.15, "Si8": 1.08, "Si14": -0.04}, "localised orbitals over the valence edge of Si₀.₅Ge₀.₅": [{"eV": 0.14, "spin": "both", "filling": 0.0, "largest_shares": {"Ge5": 0.42}}]}}, "ends_in_HSE06": {"start": [{"atom": "H213", "bonds_angstrom": {"Ge5": 1.522}}, {"atom": "H214", "bonds_angstrom": {"Si14": 1.63, "Ge5": 1.677}, "bond_angles_degrees": [154.8]}, {"atom": "Ge5", "bonds_angstrom": {"H213": 1.522, "H214": 1.677, "Si4": 2.417, "Ge13": 2.467}, "bond_angles_degrees": [93.2, 102.3, 102.4, 112.0, 118.8, 121.4]}, {"atom": "Si8", "bonds_angstrom": {"O144": 1.63, "O207": 1.631, "Si14": 2.322, "Ge11": 2.382}, "bond_angles_degrees": [105.5, 105.7, 109.2, 110.0, 112.6, 113.4]}, {"atom": "Si14", "bonds_angstrom": {"H214": 1.63, "Si8": 2.322, "Si23": 2.324, "Ge22": 2.379}, "bond_angles_degrees": [90.0, 104.1, 105.0, 114.4, 119.1, 120.3]}], "end": [{"atom": "H213", "bonds_angstrom": {"H214": 0.752}}, {"atom": "H214", "bonds_angstrom": {"H213": 0.752}}, {"atom": "Ge5", "bonds_angstrom": {"Si14": 2.405, "Ge13": 2.419, "Si4": 2.485}, "bond_angles_degrees": [109.9, 114.9, 120.7]}, {"atom": "Si8", "bonds_angstrom": {"O207": 1.632, "O144": 1.633, "Si14": 2.334, "Ge11": 2.409}, "bond_angles_degrees": [105.8, 106.7, 109.1, 109.2, 111.6, 114.0]}, {"atom": "Si14", "bonds_angstrom": {"Si8": 2.334, "Si23": 2.351, "Ge5": 2.405, "Ge22": 2.41}, "bond_angles_degrees": [97.6, 99.8, 113.6, 113.7, 114.0, 119.0]}]}, "near_atoms_in_HSE06_angstrom": {"start": {"H214": [-0.37, -0.34, 0.72], "H213": [-0.84, 0.85, -1.22], "Ge5": [-1.67, 0.41, -0.03], "Si14": [0.45, -0.94, 1.99], "Si8": [2.02, -1.85, 0.55], "O207": [1.27, -2.38, -0.8], "O157": [0.5, 2.85, -0.52], "O144": [2.95, -0.6, 0.06], "Si4": [-3.1, -1.46, -0.55], "Ge22": [1.67, 0.67, 3.24], "Ge13": [-2.41, 2.03, 1.68], "O111": [-2.54, -2.8, 0.14], "Si23": [-1.05, -2.35, 3.06], "O191": [-3.13, -1.6, -2.17], "Si1": [4.07, 0.51, 0.5], "O161": [-1.37, 3.13, -2.41], "Si126": [-0.1, 3.81, -1.71], "Si136": [2.06, -3.0, -2.07], "O175": [2.73, 1.93, -2.62], "O170": [1.34, -2.46, -3.4], "O110": [-4.53, -1.2, 0.17], "O200": [3.62, -2.53, -2.08], "Ge18": [-3.89, 0.61, 3.0], "Ge11": [3.27, -3.55, 1.66], "Si138": [-2.93, 3.55, -2.57], "Ge25": [3.16, -0.86, 4.45], "Si32": [0.39, -3.55, 4.5], "Si19": [4.64, -2.17, 3.04]}, "top, those over 0.1 Å from the start": {"H214": [0.0, 0.0, 0.0], "H213": [-0.54, 0.62, -0.81], "Ge5": [-1.62, 0.22, 0.35], "Si14": [0.27, -0.82, 1.8], "O111": [-2.62, -2.93, 0.09]}, "end, those over 0.1 Å from the start": {"H214": [-0.2, -0.19, -1.76], "H213": [-0.45, 0.51, -1.86], "Ge5": [-1.54, 0.17, 0.54], "Si14": [0.25, -0.81, 1.82], "Si8": [1.91, -1.79, 0.5], "O111": [-2.62, -2.87, 0.12], "O191": [-3.05, -1.55, -2.15], "O161": [-1.41, 3.05, -2.36], "Ge11": [3.18, -3.5, 1.64]}}, "other_routes_in_r²SCAN": ["Its top lies 0.03 eV over the given one's."], "run_times": ["r²SCAN relaxation in our DFT code (212 atoms): 49 s on 16 vCPUs (AMD EPYC).", "r²SCAN single point with a search for lower states in our DFT code, 5 runs (211 to 213 atoms): 142 to 356 s each on 16 vCPUs (AMD EPYC, AMD EPYC 9755, Intel Xeon, Intel Xeon 6975P-C).", "sketches of the reaction's routes from a model of springs: 5 s on 2 vCPUs (AMD EPYC).", "searches for saddles and their ends with a learned potential, and not DFT (213 atoms): 28 s on one shared H100.", "r²SCAN single point in our DFT code, 2 runs (213 atoms): 58 to 66 s each on 16 vCPUs (Intel Xeon 6975P-C).", "r²SCAN relaxation of a reaction's end in our DFT code, 5 runs (211 to 213 atoms): 131 to 327 s each on 16 vCPUs (AMD EPYC 9755, Intel Xeon).", "r²SCAN elastic band in our DFT code, 2 runs (213 atoms): 717 to 1,426 s each on 16 vCPUs (AMD EPYC, Intel Xeon).", "HSE06 relaxation in our DFT code (212 atoms): 384 s on 16 vCPUs (AMD EPYC).", "HSE06 single point with a search for lower states in our DFT code, 2 runs (211 to 212 atoms): 33 to 36 s each on one H100.", "HSE06 relaxation of a reaction's end in our DFT code, 3 runs (211 to 213 atoms): 360 to 1,652 s each on 16 vCPUs (Intel Xeon, Intel Xeon 6975P-C).", "HSE06 elastic band in our DFT code (213 atoms): 2,149 s on 32 vCPUs (AMD EPYC).", "HSE06 single point with a search for lower states in our DFT code, 3 runs (213 atoms): 705 to 1,605 s each on 32 vCPUs (AMD EPYC, Intel Xeon).", "HISS single point with a search for lower states in our DFT code, 3 runs (213 atoms): 503 to 1,043 s each on 32 vCPUs (AMD EPYC, Intel Xeon).", "HISS single point with a search for lower states in our DFT code (212 atoms): 56 s on one H200.", "HISS single point with a search for lower states in our DFT code (211 atoms): 48 s on one H100.", "r²SCAN displacements of hydrogen in our DFT code, 3 runs (213 atoms): 323 to 660 s each on 16 vCPUs (Intel Xeon)."]}